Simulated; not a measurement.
{"formula": "Hf2CuIn", "space_group": "I4/mmm", "property": "Bader charges", "method": {"name": "r²SCAN, with Bader's analysis of the density", "program": "our DFT code", "known_error": "In our tests on over 100 crystals, our DFT code's and VASP's mean charges of an element differed by 0.01 e in the median, and by about 0.3 e at most, in perchlorates, where our DFT code's match a calculation with all the electrons."}, "notes": ["Sites are numbered by element in the order of the structure's list, and are given only where an element's atoms differ by 0.05 e or more.", "A Bader charge is not an oxidation state: in a salt it's usually smaller, and in an alloy it also counts how the atoms share the space.", "Our own script averages the atoms' charges, and gives any maximum of the density on a bond between two like atoms of a non-metal or metalloid to those atoms.", "Electrons between the atoms, as in an electride, count as an atom's unless the density has a maximum there.", "The values leave out spin–orbit coupling."], "structure": {"cell": {"a": 4.425, "c": 15.435}, "sites": [["Hf", "4c", 0, 0.5, 0], ["Hf", "4e", 0, 0, 0.145], ["Cu", "4d", 0, 0.5, 0.25], ["In", "4e", 0, 0, 0.3571]], "relaxed_in": "r²SCAN", "starting_structure": "a calculated one from the Alexandria database"}, "values": {"mean_charges_e": {"Hf": 0.69, "Cu": -0.76, "In": -0.62}, "charges_of_unlike_sites_e": {"Hf1": 0.44, "Hf2": 0.93}, "mean_basin_volumes_Å3": {"Hf": 18.7, "Cu": 16.0, "In": 22.1}}, "ground_state": {"method": "r²SCAN", "program": "our DFT code", "energy_above_hull_meV_per_atom": 61, "magnetic_order": "none"}, "run_times": {"this_property": ["Our DFT code, r²SCAN single point with Bader charges (8 atoms, 576 k-points): 33 s on 4 vCPUs (Intel Xeon)."]}}